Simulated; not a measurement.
{"formula": "C10H16Cu3N10Zn", "space_group": "P-1", "property": "band gap", "method": {"name": "HSE06, without phonons or spin–orbit coupling", "program": "dft", "known_error": "In our tests on 44 magnetic insulators of 3d metals, HSE06 missed the measured gap, mostly an edge of absorption, by 0.7 eV on average, and was usually too wide."}, "notes": ["The least direct gap is taken within one spin.", "Excitations within a partly filled d shell can absorb light far below this gap.", "Coordinates of k are in the reciprocal axes of the conventional cell.", "The remaining notes are on the crystal's structure and ground state.", "r²SCAN+rVV10 can choose the wrong magnetic order, or give one to a crystal that really has none."], "caution": "The crystal's structure or ground state is in some doubt; see the notes after the results.", "structure": {"cell": {"a": 8.417, "b": 9.877, "c": 10.796, "alpha": 87.14, "beta": 84.4, "gamma": 67.2}, "sites": [["Cu", "1a", 0, 0, 0], ["Cu", "1b", 0, 0, 0.5], ["Cu", "2i", 0.3362, 0.3206, 0.1808], ["Cu", "2i", 0.4578, 0.8427, 0.6655], ["Zn", "2i", 0.2987, 0.4124, 0.7321], ["C", "2i", -0.003, 0.7186, 0.4605], ["C", "2i", 0.0875, 0.6938, 0.9802], ["C", "2i", 0.1002, 0.4214, 0.2423], ["C", "2i", 0.1851, 0.6985, 0.4416], ["C", "2i", 0.2171, 0.7081, 0.0612], ["C", "2i", 0.2213, 0.9397, 0.721], ["C", "2i", 0.3488, 0.3161, 0.0039], ["C", "2i", 0.3952, 0.0983, 0.2323], ["C", "2i", 0.442, 0.2279, 0.494], ["C", "2i", 0.4998, 0.3868, 0.2444], ["N", "2i", 0.048, 0.5181, 0.7321], ["N", "2i", 0.0704, 0.1706, 0.0087], ["N", "2i", 0.0932, 0.156, 0.4555], ["N", "2i", 0.0798, 0.9946, 0.7669], ["N", "2i", 0.1896, 0.842, 0.4013], ["N", "2i", 0.2365, 0.8477, 0.0275], ["N", "2i", 0.3469, 0.0061, 0.2116], ["N", "2i", 0.3388, 0.3232, 0.8967], ["N", "2i", 0.384, 0.286, 0.5888], ["N", "2i", 0.4189, 0.5471, 0.7309], ["H", "2i", -0.0179, 0.6191, 0.4975], ["H", "2i", 0.0619, 0.2531, 0.6277], ["H", "2i", 0.06, 0.596, 0.0053], ["H", "2i", 0.0717, 0.1874, 0.3652], ["H", "2i", 0.1396, 0.6852, 0.8831], ["H", "2i", 0.1444, 0.1591, 0.0808], ["H", "2i", 0.1457, 0.1742, 0.9299], ["H", "2i", 0.1681, 0.7126, 0.1592], ["H", "2i", 0.1528, 0.8696, 0.3132], ["H", "2i", 0.2236, 0.1201, 0.4587], ["H", "2i", 0.2465, 0.6678, 0.5292], ["H", "2i", 0.2566, 0.6122, 0.3744], ["H", "2i", 0.2927, 0.8801, 0.0941], ["H", "2i", 0.31, 0.8423, 0.4017], ["H", "2i", 0.3149, 0.8354, 0.9472], ["H", "2i", 0.3403, 0.6137, 0.0501]], "relaxed_in": "r²SCAN+rVV10", "starting_structure": "a measured one from the Crystallography Open Database"}, "values": {"band_gap_eV": 3.59, "gap_type": "between opposite spins", "valence_top_at": "zone-boundary point k = (0.5, 0, 0)", "conduction_bottom_at": "zone-boundary point k = (0.5, 0, 0.5)", "least_direct_gap_eV": 3.75, "least_direct_gap_at": "zone-boundary point k = (0, 0, 0.5)", "sizes_of_the_largest_moments_within_atomic_spheres_μB": {"Cu": 0.7}}, "ground_state": {"method": "r²SCAN+rVV10", "program": "dft", "energy_above_hull_meV_per_atom": 186, "band_gap_eV": 1.47, "magnetic_order": "ferromagnetic", "kind_of_order_is_decided_in_this_method": false}, "notes_on_the_results": {"notes": ["The valence top is in the majority spin, and the conduction bottom in the other.", "At their nearest, the two edges' k-points lie 0.29 Å⁻¹ apart.", "The remaining notes are on the crystal's structure and ground state.", "Its volume ends 6% smaller than in the measured structure from which it began.", "The magnetic order is undecided, since the lowest states are too close to rank with confidence."]}, "run_times": {"this_property": ["HSE06 single point with band energies (80 atoms, 12 k-points, bands at 7 k-points, spin-polarised): 93 s on 32 vCPUs (AMD EPYC)."]}}